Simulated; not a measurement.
{"formula": "YPd8Ga4", "space_group": "I4/mmm", "property": "optical response and colour of a metal", "method": {"name": "r²SCAN", "program": "dft", "known_error": "In our tests on 21 metals, its reflectance near 633 nm missed the measured one by 4 percentage points in the median, but by 19 to 28 in copper, TiN and AuAl₂, and in an earlier test by 38 in VN."}, "notes": ["The spectrum is that of independent particles, without local fields or spin–orbit coupling. The free electrons' damping isn't calculated, but taken as 0.1 eV. The transitions between bands are smeared by 0.1 eV, and their lifetimes, which would smooth peaks and dips, are left out.", "A reflectance is a flat surface's at normal incidence, and the colour is that of its mirror reflection in daylight. They and ε are means over polarisations. The film is free-standing and has that mean ε, and the sunlight is AM1.5G. The sphere is far smaller than the wavelength, and a value for a range is a mean over photon energy.", "The lowest plasmon is taken as the first energy at which ε₁ rises through zero with an ε₂ under 2, or under 5 if that zero is sharp."], "values": {"unscreened_plasma_energy_of_free_electrons_eV": 4.67, "polarisation_of_plasmon_and_onset": "none, as they are those of the mean ε", "lowest_plasmon_eV": null, "interband_onset_eV": null, "reflectance_percent": {"450 nm": 55, "550 nm": 55, "633 nm": 58, "650 nm": 58}, "permittivity_at_633_nm": {"ε1": -5.7, "ε2": 17}, "interband_ε2": {"0.5 eV": 85, "0.75 eV": 53, "1 eV": 40, "1.25 eV": 28, "1.5 eV": 21, "2 eV": 17, "3 eV": 11, "5 eV": 5.1}, "plasmonic_quality_−ε1/ε2_at_633_nm": 0.34, "colour_CIELAB": {"L*": 79, "a*": 2, "b*": 1, "C*": 2}, "sunlight_absorbed_by_an_opaque_piece_percent": 35, "daylight_through_a_10_nm_film_percent": 27, "width_of_hyperbolic_range_eV": 0.0, "absorption_of_a_small_sphere_in_water_um2_per_um3": {"400 to 700 nm": 18, "700 to 1350 nm": 5.2}, "mean_interband_ε2_from_800_to_2500_nm": 41}, "structure": {"cell": {"a": 8.777, "c": 5.314}, "sites": [["Y", "2a", 0, 0, 0], ["Pd", "8i", 0.3367, 0, 0], ["Pd", "8j", 0.2777, 0.5, 0], ["Ga", "8f", 0.25, 0.25, 0.25]], "relaxed_in": "r²SCAN", "starting_structure": "a calculated one from the Alexandria database"}, "ground_state": {"method": "r²SCAN", "program": "dft", "energy_above_hull_meV_per_atom": 58, "magnetic_order": "none"}, "notes_on_the_results": {"notes": ["The mean ε₁ first rises through zero at 5.76 eV, but with an ε₂ of 3.8 that is too damped to count as a plasmon. With such a loss a zero counts only if its width is under a fifth of its energy, and this one's width is 3.28 eV. The mean ε has no plasmon up to 24 eV.", "The mean ε₂ of the transitions between bands is already over 1 at 0.3 eV, the lowest energy that is looked at, so no onset is given.", "At 633 nm, by axis, ε is −7.6 + 19i across c and −2.0 + 13i along c. Depending on the polarisation, it reflects 62% across c and 50% along c, a contrast of 12 points.", "The absorption of a small sphere of it in water has no strong, clear peak between 0.5 and 5 eV, but rises to 88 μm² per μm³ by 5 eV. The sphere's plasmon needs ε₁ near −3.5 and a small ε₂.", "From 2.51 eV to 2.75 eV, ε₁ is negative for one polarisation and positive for another, and that is the widest of several such stretches. But to count as hyperbolic it has to be larger in size than ε₂ in both, and no such range is 0.05 eV wide. Within that stretch it comes nearest at 2.67 eV, where ε is −6.0 + 15i across c and 0.22 + 12i along c."]}, "run_times": {"this_property": ["r²SCAN single point with independent-particle optics (13 atoms, 320 k-points, 80-point k-mesh for the optics, 212 bands, k·p interpolation between the k-points): 2.9 min on 4 vCPUs (Intel Xeon)."]}}